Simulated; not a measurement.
{"formula": "VWO4", "space_group": "I4_1md", "property": "electronic permittivity and Born charges", "method": {"name": "HSE06 perturbation theory, with the ions held, on the structure from r²SCAN+U (U = 1 eV on V and 3 eV on W), in its magnetic order", "program": "dft", "known_error": "In our tests of HSE06 on 15 magnetic insulators, beside four in which it gave no value or didn't finish, the electronic permittivity was typically 6% from the measured one, and no crystal's mean error was much over 10%, except in two compounds of Eu, whose values were 20 and 51% too high, but no tested crystal had a moment on a 4d or 5d metal."}, "notes": ["The indices and the reflectance, at normal incidence, hold well below the gap and above the vibrations, and the polarisability is by Clausius and Mossotti's relation. A single permittivity is a mean over directions, and the single index and the reflectance follow from the mean electronic permittivity. The principal indices are listed lowest first, and the birefringence is their spread.", "Tensors have x along a and y in the plane of a and b, and a Born tensor is that of the atom at its site's listed position, with a row for each direction of the field. An element's sites are numbered in the structure's order.", "The values leave out spin–orbit coupling.", "The remaining notes are on the crystal's structure and ground state.", "The gap in r²SCAN+U may be too narrow, but a U on Mo or W can also open a gap in a crystal that is really a metal.", "The magnetic orders were compared without spin–orbit coupling, which is strong on W, and can change which is lowest.", "r²SCAN+U can choose the wrong magnetic order, or give one to a crystal that really has none."], "caution": "Some of these results are doubtful; see the notes after them.", "structure": {"cell": {"a": 6.457, "c": 6.288}, "sites": [["V", "4a", 0, 0, 0], ["W", "4a", 0, 0, 0.4857], ["O", "8b", 0, 0.2037, 0.7487], ["O", "8b", 0, 0.194, 0.2487]], "relaxed_in": "r²SCAN+U (U = 1 eV on V and 3 eV on W)", "starting_structure": "a calculated one from the Alexandria database"}, "values": {"electronic_permittivity": 6.03, "refractive_index": 2.46, "principal_refractive_indices": [2.403, 2.482, 2.482], "birefringence": 0.079, "reflectance_below_the_gap": 0.177, "electronic_polarisability_Å3_per_formula_unit": 9.8, "electronic_permittivity_tensor": [[6.16, 0, 0], [0, 6.16, 0], [0, 0, 5.77]], "born_charges_e": [{"site": "V", "mean": 3.88, "tensor": [[4.87, 0, 0], [0, 2.8, 0], [0, 0, 3.98]]}, {"site": "W", "mean": 7.05, "tensor": [[8.84, 0, 0], [0, 6.07, 0], [0, 0, 6.25]]}, {"site": "O1", "mean": -3.1, "tensor": [[-1.2, 0, 0], [0, -5.37, -0.51], [0, -0.06, -2.72]]}, {"site": "O2", "mean": -2.37, "tensor": [[-1.23, 0, 0], [0, -3.49, 1.09], [0, 0.37, -2.4]]}]}, "ground_state": {"method": "r²SCAN+U", "program": "dft", "energy_above_hull_meV_per_atom": 22, "magnetic_order": "ferromagnetic"}, "notes_on_the_results": {"notes": ["Where the gap without exact exchange is narrow or closed, as it is here, HSE06's electronic permittivity can be far off.", "The structure's stability wasn't tested in HSE06. In r²SCAN+U a vibration at Γ is imaginary, at 103i cm⁻¹.", "The remaining notes are on the crystal's structure and ground state.", "The crystal lies 22 meV per atom above another structure of this formula, one built by analogy with a form of CrWO₄, in space group Cmmm.", "The gap depends on the magnetic order: on the k-points of the final runs in r²SCAN+U, an order with opposed spins at +3.9 meV per V or W atom has a gap about 0.5 eV wider than the given order's."]}, "run_times": {"this_property": ["HSE06 single point (12 atoms, 4×4×4 k-mesh, spin-polarised): 67 s on 16 vCPUs (AMD EPYC).", "HSE06 DFPT permittivity and Born charges with their ground state (12 atoms, 4×4×4 k-mesh, 4×4×4 k-mesh for the field's response in a reduced basis, 8×8×8 k-mesh for the sum of the electric susceptibility, 3×3×3 k-mesh for the exact exchange in that response, spin-polarised): 18 min on 32 vCPUs (AMD EPYC).", "Together these used 9.7 vCPU-hours."]}}